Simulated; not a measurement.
{"formula": "Sc", "space_group": "P6_3/mmc", "property": "electric field gradients and quadrupole couplings", "method": {"name": "r²SCAN", "program": "dft", "known_error": "In our tests on 74 crystals, none a known magnet or with a U, 83 quadrupole couplings lay typically 10% from the measured ones, but small ones can be far off, and in four salts with nearly degenerate d orbitals Fe's Mössbauer splittings were mostly 1.6 to 3 times too large."}, "notes": ["The gradients are for atoms at rest. Vzz is the tensor's principal value of largest size. A coupling is the size of eQVzz/h, for the isotope's tabulated quadrupole moment Q (Stone, IAEA, INDC(NDS)-0833, 2021). A site's number counts its element's sites in the structure's order.", "The gradients are those of the magnetic state, whose order, uneven filling of the orbitals or slight distortion can give a site a gradient or an asymmetry that the structure's symmetry forbids. Where it makes a site's atoms differ, the largest is given. An NQR line leaves out the hyperfine field of that order, which would split it.", "The remaining notes are on the crystal's structure and ground state.", "A crystal with this formula and space group has been made, but this one began from another, predicted structure, and needn't have the same arrangement of atoms.", "r²SCAN can give a metal moments that are too large, or that the real one lacks, and can choose the wrong order."], "caution": "Some of these results are doubtful; see the notes after them.", "structure": {"cell": {"a": 3.28, "c": 10.751}, "sites": [["Sc", "2a", 0, 0, 0], ["Sc", "2c", "1/3", "2/3", 0.25]], "relaxed_in": "r²SCAN", "starting_structure": "a calculated one from the Alexandria database"}, "values": {"sites": {"Sc1": {"Vzz_1e21_V_per_m2": 0.03}, "Sc2": {"Vzz_1e21_V_per_m2": -1.0, "asymmetry": 0.0, "Vzz_axis": "along c", "isotope": "45Sc", "quadrupole_coupling_size_MHz": 5.31, "highest_NQR_line_MHz": 1.14}}}, "ground_state": {"method": "r²SCAN", "program": "dft", "energy_above_hull_meV_per_atom": 34, "magnetic_order": "antiferromagnetic"}, "notes_on_the_results": {"notes": ["At Sc1 the asymmetry comes out as 0.00, with Vzz along c, and 45Sc's coupling and highest NQR line as 0.166 and 0.036 MHz. Only Vzz is given as a value, and it shows only that the gradient is near zero, since in a metal so small a one may be mostly the k-mesh's noise.", "The remaining notes are on the crystal's structure and ground state.", "Another structure of this formula, a measured one (COD 9011704) in space group P6_3/mmc too but with its atoms arranged differently, lies 34 meV per atom below the crystal."]}, "run_times": {"this_property": ["r²SCAN single point with electric field gradients, 2 runs (4 atoms, spin-polarised): 64 s (5,000 k-points) and 95 s (12,716 k-points) on 16 vCPUs (AMD EPYC)."]}}